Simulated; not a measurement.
{"series": "on several surfaces: InEt₃ binds at X–H and loses Et as C₂H₆", "what_changes": "the surface", "about": "These values are gathered from the members' own records, and the series may have further members that aren't given here. A pair of members is compared in the methods that have both. The methods disagree on it if two put it in opposite orders, each by more than any stated margin, and it's otherwise too close to tell if one is within that margin. Signs are counted likewise. A percentage is null where the mean size is within the margin. Agreement between methods doesn't show that they're right.", "quantities": [{"quantity": "the barrier from the lowest earlier minimum on the surface to the saddle, in eV", "methods_and_checks": [{"for": ["Si(100)-(2×1), with one H on each dimer atom"], "about": "Plane-wave PAW DFT on slabs in VASP 6.6.1, with no zero-point terms. A learned potential proposed the structures, r²SCAN+rVV10 converged them, and any other method is a single point on those. This sort of step hasn't been checked against measurements. Where 17 of our saddles' energies from the gas were set against experiments, mostly for small molecules on silicon and metals, r²SCAN+rVV10 was off by 0.38 eV on average (70% of their mean size), and too low in 16. On the same structures the error was 0.30 eV (55%) in rev-vdW-DF2, 0.28 eV (51%) in RPBE. These checks, and any counts of repeated searches, are from calculations in our DFT code, another code. On our DFT code's structures for 81 cases, VASP's barriers and energies differed from that code's by a mean 0.016 eV in r²SCAN+rVV10 (1.4% of their mean size), by 0.009 eV or less in HSE06-D3(BJ) and RPBE (under 1%), and by 0.031 eV in rev-vdW-DF2 (3%). In the 38 quickest of 64 cases that were repeated whole, r²SCAN+rVV10's values differed by a median 0.013 eV (1%). But three of those searches ended with another path or site, and had values up to fourfold, or 1.5 eV, apart. RPBE has no dispersion term, so can put a state that dispersion binds, as it does a large adsorbed molecule, far too high. The methods' agreement is therefore also counted without it. A value “on a cluster” is a hybrid's on the slab, corrected to the named method on a cluster that is cut from it, and so isn't independent of that hybrid's."}, {"for": ["amorphous InGaZnO₄ with 6.9 OH per nm²", "hydroxylated α-Al₂O₃(0001), with 15.3 bridging OH per nm²"], "about": "Plane-wave PAW DFT on slabs in VASP 6.6.1, with no zero-point terms. A learned potential proposed the structures, r²SCAN+rVV10 converged them, and any other method is a single point on those. This sort of step missed our check against measurements. Against 4 measured apparent activation energies, of silanes with silica's OH and of water with Al–CH₃, with zero-point terms added, r²SCAN+rVV10 was off by 0.27 eV on average (31% of their mean size), and too low in 2. On the same structures the error was 0.26 eV (30%) in HSE06-D3(BJ), 0.28 eV (33%) in rev-vdW-DF2, 0.48 eV (56%) in RPBE. Of 5 differences over 0.3 eV between those cases, r²SCAN+rVV10 had the right sign in 3, and was off by 0.45 eV (55%) on average. One reference was measured in supercritical CO₂, and one is our slope through two measured rates. No barrier of a metal precursor, or on a nitride, was checked. As a rough test of energies, one molecule's ligand exchanges in r²SCAN+rVV10 released this share of a whole cycle's measured heat, which includes the film's condensation: 72% for Al₂O₃. These checks, and any counts of repeated searches, are from calculations in our DFT code, another code. On our DFT code's structures for 81 cases, VASP's barriers and energies differed from that code's by a mean 0.016 eV in r²SCAN+rVV10 (1.4% of their mean size), by 0.009 eV or less in HSE06-D3(BJ) and RPBE (under 1%), and by 0.031 eV in rev-vdW-DF2 (3%). In the 38 quickest of 64 cases that were repeated whole, r²SCAN+rVV10's values differed by a median 0.013 eV (1%). But three of those searches ended with another path or site, and had values up to fourfold, or 1.5 eV, apart. RPBE has no dispersion term, so can put a state that dispersion binds, as it does a large adsorbed molecule, far too high. The methods' agreement is therefore also counted without it."}, {"for": ["α-cristobalite SiO₂(101) with 4.9 single silanols per nm²", "β-Si₃N₄(0001) with 6.0 NH₂ and 6.0 NH per nm²"], "about": "Plane-wave PAW DFT on slabs in VASP 6.6.1, with no zero-point terms. A learned potential proposed the structures, r²SCAN+rVV10 converged them, and any other method is a single point on those. This sort of step missed our check against measurements. Against 4 measured apparent activation energies, of silanes with silica's OH and of water with Al–CH₃, with zero-point terms added, r²SCAN+rVV10 was off by 0.27 eV on average (31% of their mean size), and too low in 2. On the same structures the error was 0.26 eV (30%) in HSE06-D3(BJ), 0.28 eV (33%) in rev-vdW-DF2, 0.48 eV (56%) in RPBE. Of 5 differences over 0.3 eV between those cases, r²SCAN+rVV10 had the right sign in 3, and was off by 0.45 eV (55%) on average. One reference was measured in supercritical CO₂, and one is our slope through two measured rates. No barrier of a metal precursor, or on a nitride, was checked. As a rough test of energies, one molecule's ligand exchanges in r²SCAN+rVV10 released this share of a whole cycle's measured heat, which includes the film's condensation: 72% for Al₂O₃. These checks, and any counts of repeated searches, are from calculations in our DFT code, another code. On our DFT code's structures for 81 cases, VASP's barriers and energies differed from that code's by a mean 0.016 eV in r²SCAN+rVV10 (1.4% of their mean size), by 0.009 eV or less in HSE06-D3(BJ) and RPBE (under 1%), and by 0.031 eV in rev-vdW-DF2 (3%). In the 38 quickest of 64 cases that were repeated whole, r²SCAN+rVV10's values differed by a median 0.013 eV (1%). But three of those searches ended with another path or site, and had values up to fourfold, or 1.5 eV, apart. RPBE has no dispersion term, so can put a state that dispersion binds, as it does a large adsorbed molecule, far too high. The methods' agreement is therefore also counted without it. A value “on a cluster” is a hybrid's on the slab, corrected to the named method on a cluster that is cut from it, and so isn't independent of that hybrid's."}], "members": [{"member": "Si(100)-(2×1), with one H on each dimer atom", "r²SCAN+rVV10": 0.87, "HSE06-D3(BJ)": 0.93, "rev-vdW-DF2": 0.83, "RPBE": 1.12, "ωB97M-V on a cluster": 1.2}, {"member": "amorphous InGaZnO₄ with 6.9 OH per nm²", "note": "It lies at whichever site of one amorphous patch its own search chose, so a difference from another member can be that of their sites.", "r²SCAN+rVV10": 0.4, "HSE06-D3(BJ)": 0.48, "rev-vdW-DF2": 0.31, "RPBE": 0.32}, {"member": "hydroxylated α-Al₂O₃(0001), with 15.3 bridging OH per nm²", "r²SCAN+rVV10": 1.04, "HSE06-D3(BJ)": 1.14, "rev-vdW-DF2": 0.99, "RPBE": 1.18}, {"member": "α-cristobalite SiO₂(101) with 4.9 single silanols per nm²", "r²SCAN+rVV10": 0.51, "HSE06-D3(BJ)": 0.61, "rev-vdW-DF2": 0.45, "RPBE": 0.43, "ωB97M-V on a cluster": 0.7}, {"member": "β-Si₃N₄(0001) with 6.0 NH₂ and 6.0 NH per nm²", "r²SCAN+rVV10": 1.32, "HSE06-D3(BJ)": 1.36, "rev-vdW-DF2": 1.23, "RPBE": 1.27, "ωB97M-V on a cluster": 1.51}], "agreement": {"margin": 0.03, "all methods but RPBE and ωB97M-V on a cluster": {"on_each_member's_sign": {"agree": 5, "disagree": 0}, "on_each_pair's_order": {"agree": 10, "disagree": 0}}, "all methods": {"on_each_member's_sign": {"agree": 5, "disagree": 0}, "on_each_pair's_order": {"agree": 10, "disagree": 0}}, "HSE06-D3(BJ) against r²SCAN+rVV10": {"on_each_member's_sign": {"agree": 5, "disagree": 0}, "on_each_pair's_order": {"agree": 10, "disagree": 0}, "mean_difference": 0.076, "mean_absolute_difference_as_percent_of_the_mean_size": 9.2, "mean_absolute_difference_in_changes_between_members_as_percent_of_their_mean_size": 6.8}, "rev-vdW-DF2 against r²SCAN+rVV10": {"on_each_member's_sign": {"agree": 5, "disagree": 0}, "on_each_pair's_order": {"agree": 10, "disagree": 0}, "mean_difference": -0.066, "mean_absolute_difference_as_percent_of_the_mean_size": 8.0, "mean_absolute_difference_in_changes_between_members_as_percent_of_their_mean_size": 5.9}, "RPBE against r²SCAN+rVV10": {"on_each_member's_sign": {"agree": 5, "disagree": 0}, "on_each_pair's_order": {"agree": 10, "disagree": 0}, "mean_difference": 0.036, "mean_absolute_difference_as_percent_of_the_mean_size": 14.5, "mean_absolute_difference_in_changes_between_members_as_percent_of_their_mean_size": 37.1}, "ωB97M-V on a cluster against r²SCAN+rVV10": {"on_each_member's_sign": {"agree": 3, "disagree": 0}, "on_each_pair's_order": {"agree": 3, "disagree": 0}, "mean_difference": 0.237, "mean_absolute_difference_as_percent_of_the_mean_size": 26.3, "mean_absolute_difference_in_changes_between_members_as_percent_of_their_mean_size": 17.3}}}, {"quantity": "the largest rise on the whole way from the reactants to the products, any desorption included, in eV", "methods_and_checks": [{"for": ["Si(100)-(2×1), with one H on each dimer atom"], "about": "Plane-wave PAW DFT on slabs in VASP 6.6.1, with no zero-point terms. A learned potential proposed the structures, r²SCAN+rVV10 converged them, and any other method is a single point on those. This sort of step hasn't been checked against measurements. Where 17 of our saddles' energies from the gas were set against experiments, mostly for small molecules on silicon and metals, r²SCAN+rVV10 was off by 0.38 eV on average (70% of their mean size), and too low in 16. On the same structures the error was 0.30 eV (55%) in rev-vdW-DF2, 0.28 eV (51%) in RPBE. These checks, and any counts of repeated searches, are from calculations in our DFT code, another code. On our DFT code's structures for 81 cases, VASP's barriers and energies differed from that code's by a mean 0.016 eV in r²SCAN+rVV10 (1.4% of their mean size), by 0.009 eV or less in HSE06-D3(BJ) and RPBE (under 1%), and by 0.031 eV in rev-vdW-DF2 (3%). In the 38 quickest of 64 cases that were repeated whole, r²SCAN+rVV10's values differed by a median 0.013 eV (1%). But three of those searches ended with another path or site, and had values up to fourfold, or 1.5 eV, apart. RPBE has no dispersion term, so can put a state that dispersion binds, as it does a large adsorbed molecule, far too high. The methods' agreement is therefore also counted without it. A value “on a cluster” is a hybrid's on the slab, corrected to the named method on a cluster that is cut from it, and so isn't independent of that hybrid's."}, {"for": ["amorphous InGaZnO₄ with 6.9 OH per nm²", "hydroxylated α-Al₂O₃(0001), with 15.3 bridging OH per nm²"], "about": "Plane-wave PAW DFT on slabs in VASP 6.6.1, with no zero-point terms. A learned potential proposed the structures, r²SCAN+rVV10 converged them, and any other method is a single point on those. This sort of step missed our check against measurements. Against 4 measured apparent activation energies, of silanes with silica's OH and of water with Al–CH₃, with zero-point terms added, r²SCAN+rVV10 was off by 0.27 eV on average (31% of their mean size), and too low in 2. On the same structures the error was 0.26 eV (30%) in HSE06-D3(BJ), 0.28 eV (33%) in rev-vdW-DF2, 0.48 eV (56%) in RPBE. Of 5 differences over 0.3 eV between those cases, r²SCAN+rVV10 had the right sign in 3, and was off by 0.45 eV (55%) on average. One reference was measured in supercritical CO₂, and one is our slope through two measured rates. No barrier of a metal precursor, or on a nitride, was checked. As a rough test of energies, one molecule's ligand exchanges in r²SCAN+rVV10 released this share of a whole cycle's measured heat, which includes the film's condensation: 72% for Al₂O₃. These checks, and any counts of repeated searches, are from calculations in our DFT code, another code. On our DFT code's structures for 81 cases, VASP's barriers and energies differed from that code's by a mean 0.016 eV in r²SCAN+rVV10 (1.4% of their mean size), by 0.009 eV or less in HSE06-D3(BJ) and RPBE (under 1%), and by 0.031 eV in rev-vdW-DF2 (3%). In the 38 quickest of 64 cases that were repeated whole, r²SCAN+rVV10's values differed by a median 0.013 eV (1%). But three of those searches ended with another path or site, and had values up to fourfold, or 1.5 eV, apart. RPBE has no dispersion term, so can put a state that dispersion binds, as it does a large adsorbed molecule, far too high. The methods' agreement is therefore also counted without it."}, {"for": ["α-cristobalite SiO₂(101) with 4.9 single silanols per nm²", "β-Si₃N₄(0001) with 6.0 NH₂ and 6.0 NH per nm²"], "about": "Plane-wave PAW DFT on slabs in VASP 6.6.1, with no zero-point terms. A learned potential proposed the structures, r²SCAN+rVV10 converged them, and any other method is a single point on those. This sort of step missed our check against measurements. Against 4 measured apparent activation energies, of silanes with silica's OH and of water with Al–CH₃, with zero-point terms added, r²SCAN+rVV10 was off by 0.27 eV on average (31% of their mean size), and too low in 2. On the same structures the error was 0.26 eV (30%) in HSE06-D3(BJ), 0.28 eV (33%) in rev-vdW-DF2, 0.48 eV (56%) in RPBE. Of 5 differences over 0.3 eV between those cases, r²SCAN+rVV10 had the right sign in 3, and was off by 0.45 eV (55%) on average. One reference was measured in supercritical CO₂, and one is our slope through two measured rates. No barrier of a metal precursor, or on a nitride, was checked. As a rough test of energies, one molecule's ligand exchanges in r²SCAN+rVV10 released this share of a whole cycle's measured heat, which includes the film's condensation: 72% for Al₂O₃. These checks, and any counts of repeated searches, are from calculations in our DFT code, another code. On our DFT code's structures for 81 cases, VASP's barriers and energies differed from that code's by a mean 0.016 eV in r²SCAN+rVV10 (1.4% of their mean size), by 0.009 eV or less in HSE06-D3(BJ) and RPBE (under 1%), and by 0.031 eV in rev-vdW-DF2 (3%). In the 38 quickest of 64 cases that were repeated whole, r²SCAN+rVV10's values differed by a median 0.013 eV (1%). But three of those searches ended with another path or site, and had values up to fourfold, or 1.5 eV, apart. RPBE has no dispersion term, so can put a state that dispersion binds, as it does a large adsorbed molecule, far too high. The methods' agreement is therefore also counted without it. A value “on a cluster” is a hybrid's on the slab, corrected to the named method on a cluster that is cut from it, and so isn't independent of that hybrid's."}], "members": [{"member": "Si(100)-(2×1), with one H on each dimer atom", "r²SCAN+rVV10": 0.87, "HSE06-D3(BJ)": 0.93, "rev-vdW-DF2": 0.83, "RPBE": 1.55, "ωB97M-V on a cluster": 1.2}, {"member": "amorphous InGaZnO₄ with 6.9 OH per nm²", "note": "It lies at whichever site of one amorphous patch its own search chose, so a difference from another member can be that of their sites.", "r²SCAN+rVV10": 0.4, "HSE06-D3(BJ)": 0.48, "rev-vdW-DF2": 0.31, "RPBE": 0.49}, {"member": "hydroxylated α-Al₂O₃(0001), with 15.3 bridging OH per nm²", "r²SCAN+rVV10": 1.04, "HSE06-D3(BJ)": 1.14, "rev-vdW-DF2": 0.99, "RPBE": 1.5}, {"member": "α-cristobalite SiO₂(101) with 4.9 single silanols per nm²", "r²SCAN+rVV10": 0.51, "HSE06-D3(BJ)": 0.61, "rev-vdW-DF2": 0.45, "RPBE": 0.78, "ωB97M-V on a cluster": 0.7}, {"member": "β-Si₃N₄(0001) with 6.0 NH₂ and 6.0 NH per nm²", "r²SCAN+rVV10": 1.32, "HSE06-D3(BJ)": 1.36, "rev-vdW-DF2": 1.23, "RPBE": 1.48, "ωB97M-V on a cluster": 1.51}], "agreement": {"margin": 0.03, "all methods but RPBE and ωB97M-V on a cluster": {"on_each_member's_sign": {"agree": 5, "disagree": 0}, "on_each_pair's_order": {"agree": 10, "disagree": 0}}, "all methods": {"on_each_member's_sign": {"agree": 5, "disagree": 0}, "on_each_pair's_order": {"agree": 7, "disagree": 2, "too_close_to_tell": 1}}, "HSE06-D3(BJ) against r²SCAN+rVV10": {"on_each_member's_sign": {"agree": 5, "disagree": 0}, "on_each_pair's_order": {"agree": 10, "disagree": 0}, "mean_difference": 0.076, "mean_absolute_difference_as_percent_of_the_mean_size": 9.2, "mean_absolute_difference_in_changes_between_members_as_percent_of_their_mean_size": 6.8}, "rev-vdW-DF2 against r²SCAN+rVV10": {"on_each_member's_sign": {"agree": 5, "disagree": 0}, "on_each_pair's_order": {"agree": 10, "disagree": 0}, "mean_difference": -0.066, "mean_absolute_difference_as_percent_of_the_mean_size": 8.0, "mean_absolute_difference_in_changes_between_members_as_percent_of_their_mean_size": 5.9}, "RPBE against r²SCAN+rVV10": {"on_each_member's_sign": {"agree": 5, "disagree": 0}, "on_each_pair's_order": {"agree": 7, "disagree": 2, "too_close_to_tell": 1}, "mean_difference": 0.332, "mean_absolute_difference_as_percent_of_the_mean_size": 40.1, "mean_absolute_difference_in_changes_between_members_as_percent_of_their_mean_size": 62.4}, "ωB97M-V on a cluster against r²SCAN+rVV10": {"on_each_member's_sign": {"agree": 3, "disagree": 0}, "on_each_pair's_order": {"agree": 3, "disagree": 0}, "mean_difference": 0.237, "mean_absolute_difference_as_percent_of_the_mean_size": 26.3, "mean_absolute_difference_in_changes_between_members_as_percent_of_their_mean_size": 17.3}}}, {"quantity": "the saddle's energy from the gas, in eV", "methods_and_checks": [{"for": ["Si(100)-(2×1), with one H on each dimer atom"], "about": "Plane-wave PAW DFT on slabs in VASP 6.6.1, with no zero-point terms. A learned potential proposed the structures, r²SCAN+rVV10 converged them, and any other method is a single point on those. This sort of step hasn't been checked against measurements. Where 17 of our saddles' energies from the gas were set against experiments, mostly for small molecules on silicon and metals, r²SCAN+rVV10 was off by 0.38 eV on average (70% of their mean size), and too low in 16. On the same structures the error was 0.30 eV (55%) in rev-vdW-DF2, 0.28 eV (51%) in RPBE. These checks, and any counts of repeated searches, are from calculations in our DFT code, another code. On our DFT code's structures for 81 cases, VASP's barriers and energies differed from that code's by a mean 0.016 eV in r²SCAN+rVV10 (1.4% of their mean size), by 0.009 eV or less in HSE06-D3(BJ) and RPBE (under 1%), and by 0.031 eV in rev-vdW-DF2 (3%). In the 38 quickest of 64 cases that were repeated whole, r²SCAN+rVV10's values differed by a median 0.013 eV (1%). But three of those searches ended with another path or site, and had values up to fourfold, or 1.5 eV, apart. RPBE has no dispersion term, so can put a state that dispersion binds, as it does a large adsorbed molecule, far too high. The methods' agreement is therefore also counted without it. A value “on a cluster” is a hybrid's on the slab, corrected to the named method on a cluster that is cut from it, and so isn't independent of that hybrid's."}, {"for": ["amorphous InGaZnO₄ with 6.9 OH per nm²", "hydroxylated α-Al₂O₃(0001), with 15.3 bridging OH per nm²"], "about": "Plane-wave PAW DFT on slabs in VASP 6.6.1, with no zero-point terms. A learned potential proposed the structures, r²SCAN+rVV10 converged them, and any other method is a single point on those. This sort of step missed our check against measurements. Against 4 measured apparent activation energies, of silanes with silica's OH and of water with Al–CH₃, with zero-point terms added, r²SCAN+rVV10 was off by 0.27 eV on average (31% of their mean size), and too low in 2. On the same structures the error was 0.26 eV (30%) in HSE06-D3(BJ), 0.28 eV (33%) in rev-vdW-DF2, 0.48 eV (56%) in RPBE. Of 5 differences over 0.3 eV between those cases, r²SCAN+rVV10 had the right sign in 3, and was off by 0.45 eV (55%) on average. One reference was measured in supercritical CO₂, and one is our slope through two measured rates. No barrier of a metal precursor, or on a nitride, was checked. As a rough test of energies, one molecule's ligand exchanges in r²SCAN+rVV10 released this share of a whole cycle's measured heat, which includes the film's condensation: 72% for Al₂O₃. These checks, and any counts of repeated searches, are from calculations in our DFT code, another code. On our DFT code's structures for 81 cases, VASP's barriers and energies differed from that code's by a mean 0.016 eV in r²SCAN+rVV10 (1.4% of their mean size), by 0.009 eV or less in HSE06-D3(BJ) and RPBE (under 1%), and by 0.031 eV in rev-vdW-DF2 (3%). In the 38 quickest of 64 cases that were repeated whole, r²SCAN+rVV10's values differed by a median 0.013 eV (1%). But three of those searches ended with another path or site, and had values up to fourfold, or 1.5 eV, apart. RPBE has no dispersion term, so can put a state that dispersion binds, as it does a large adsorbed molecule, far too high. The methods' agreement is therefore also counted without it."}, {"for": ["α-cristobalite SiO₂(101) with 4.9 single silanols per nm²", "β-Si₃N₄(0001) with 6.0 NH₂ and 6.0 NH per nm²"], "about": "Plane-wave PAW DFT on slabs in VASP 6.6.1, with no zero-point terms. A learned potential proposed the structures, r²SCAN+rVV10 converged them, and any other method is a single point on those. This sort of step missed our check against measurements. Against 4 measured apparent activation energies, of silanes with silica's OH and of water with Al–CH₃, with zero-point terms added, r²SCAN+rVV10 was off by 0.27 eV on average (31% of their mean size), and too low in 2. On the same structures the error was 0.26 eV (30%) in HSE06-D3(BJ), 0.28 eV (33%) in rev-vdW-DF2, 0.48 eV (56%) in RPBE. Of 5 differences over 0.3 eV between those cases, r²SCAN+rVV10 had the right sign in 3, and was off by 0.45 eV (55%) on average. One reference was measured in supercritical CO₂, and one is our slope through two measured rates. No barrier of a metal precursor, or on a nitride, was checked. As a rough test of energies, one molecule's ligand exchanges in r²SCAN+rVV10 released this share of a whole cycle's measured heat, which includes the film's condensation: 72% for Al₂O₃. These checks, and any counts of repeated searches, are from calculations in our DFT code, another code. On our DFT code's structures for 81 cases, VASP's barriers and energies differed from that code's by a mean 0.016 eV in r²SCAN+rVV10 (1.4% of their mean size), by 0.009 eV or less in HSE06-D3(BJ) and RPBE (under 1%), and by 0.031 eV in rev-vdW-DF2 (3%). In the 38 quickest of 64 cases that were repeated whole, r²SCAN+rVV10's values differed by a median 0.013 eV (1%). But three of those searches ended with another path or site, and had values up to fourfold, or 1.5 eV, apart. RPBE has no dispersion term, so can put a state that dispersion binds, as it does a large adsorbed molecule, far too high. The methods' agreement is therefore also counted without it. A value “on a cluster” is a hybrid's on the slab, corrected to the named method on a cluster that is cut from it, and so isn't independent of that hybrid's."}], "members": [{"member": "Si(100)-(2×1), with one H on each dimer atom", "r²SCAN+rVV10": 0.17, "HSE06-D3(BJ)": 0.1, "rev-vdW-DF2": 0.14, "RPBE": 1.55, "ωB97M-V on a cluster": 0.42}, {"member": "amorphous InGaZnO₄ with 6.9 OH per nm²", "note": "It lies at whichever site of one amorphous patch its own search chose, so a difference from another member can be that of their sites.", "r²SCAN+rVV10": -1.17, "HSE06-D3(BJ)": -1.09, "rev-vdW-DF2": -0.97, "RPBE": 0.49}, {"member": "hydroxylated α-Al₂O₃(0001), with 15.3 bridging OH per nm²", "r²SCAN+rVV10": -0.39, "HSE06-D3(BJ)": -0.38, "rev-vdW-DF2": -0.22, "RPBE": 1.5}, {"member": "α-cristobalite SiO₂(101) with 4.9 single silanols per nm²", "r²SCAN+rVV10": -0.53, "HSE06-D3(BJ)": -0.44, "rev-vdW-DF2": -0.42, "RPBE": 0.78, "ωB97M-V on a cluster": -0.38}, {"member": "β-Si₃N₄(0001) with 6.0 NH₂ and 6.0 NH per nm²", "r²SCAN+rVV10": 0.07, "HSE06-D3(BJ)": 0.04, "rev-vdW-DF2": 0.18, "RPBE": 1.48, "ωB97M-V on a cluster": 0.2}], "agreement": {"margin": 0.03, "all methods but RPBE and ωB97M-V on a cluster": {"on_each_member's_sign": {"agree": 5, "disagree": 0}, "on_each_pair's_order": {"agree": 9, "disagree": 1}}, "all methods": {"on_each_member's_sign": {"agree": 2, "disagree": 3}, "on_each_pair's_order": {"agree": 8, "disagree": 1, "too_close_to_tell": 1}}, "HSE06-D3(BJ) against r²SCAN+rVV10": {"on_each_member's_sign": {"agree": 5, "disagree": 0}, "on_each_pair's_order": {"agree": 10, "disagree": 0}, "mean_difference": 0.016, "mean_absolute_difference_as_percent_of_the_mean_size": 12.0, "mean_absolute_difference_in_changes_between_members_as_percent_of_their_mean_size": 13.1}, "rev-vdW-DF2 against r²SCAN+rVV10": {"on_each_member's_sign": {"agree": 5, "disagree": 0}, "on_each_pair's_order": {"agree": 9, "disagree": 1}, "mean_difference": 0.112, "mean_absolute_difference_as_percent_of_the_mean_size": 26.6, "mean_absolute_difference_in_changes_between_members_as_percent_of_their_mean_size": 15.9}, "RPBE against r²SCAN+rVV10": {"on_each_member's_sign": {"agree": 2, "disagree": 3}, "on_each_pair's_order": {"agree": 9, "disagree": 0, "too_close_to_tell": 1}, "mean_difference": 1.53, "mean_absolute_difference_as_percent_of_the_mean_size": 328.3, "mean_absolute_difference_in_changes_between_members_as_percent_of_their_mean_size": 43.9}, "ωB97M-V on a cluster against r²SCAN+rVV10": {"on_each_member's_sign": {"agree": 3, "disagree": 0}, "on_each_pair's_order": {"agree": 3, "disagree": 0}, "mean_difference": 0.177, "mean_absolute_difference_as_percent_of_the_mean_size": 68.8, "mean_absolute_difference_in_changes_between_members_as_percent_of_their_mean_size": 17.1}}}, {"quantity": "the adsorption energy, in eV", "methods_and_checks": [{"for": ["Si(100)-(2×1), with one H on each dimer atom"], "about": "Plane-wave PAW DFT on slabs in VASP 6.6.1, with no zero-point terms. A learned potential proposed the structures, r²SCAN+rVV10 converged them, and any other method is a single point on those. This sort of step hasn't been checked against measurements. Where 17 of our saddles' energies from the gas were set against experiments, mostly for small molecules on silicon and metals, r²SCAN+rVV10 was off by 0.38 eV on average (70% of their mean size), and too low in 16. On the same structures the error was 0.30 eV (55%) in rev-vdW-DF2, 0.28 eV (51%) in RPBE. These checks, and any counts of repeated searches, are from calculations in our DFT code, another code. On our DFT code's structures for 81 cases, VASP's barriers and energies differed from that code's by a mean 0.016 eV in r²SCAN+rVV10 (1.4% of their mean size), by 0.009 eV or less in HSE06-D3(BJ) and RPBE (under 1%), and by 0.031 eV in rev-vdW-DF2 (3%). In the 38 quickest of 64 cases that were repeated whole, r²SCAN+rVV10's values differed by a median 0.013 eV (1%). But three of those searches ended with another path or site, and had values up to fourfold, or 1.5 eV, apart. RPBE has no dispersion term, so can put a state that dispersion binds, as it does a large adsorbed molecule, far too high. The methods' agreement is therefore also counted without it. A value “on a cluster” is a hybrid's on the slab, corrected to the named method on a cluster that is cut from it, and so isn't independent of that hybrid's."}, {"for": ["amorphous InGaZnO₄ with 6.9 OH per nm²", "hydroxylated α-Al₂O₃(0001), with 15.3 bridging OH per nm²"], "about": "Plane-wave PAW DFT on slabs in VASP 6.6.1, with no zero-point terms. A learned potential proposed the structures, r²SCAN+rVV10 converged them, and any other method is a single point on those. This sort of step missed our check against measurements. Against 4 measured apparent activation energies, of silanes with silica's OH and of water with Al–CH₃, with zero-point terms added, r²SCAN+rVV10 was off by 0.27 eV on average (31% of their mean size), and too low in 2. On the same structures the error was 0.26 eV (30%) in HSE06-D3(BJ), 0.28 eV (33%) in rev-vdW-DF2, 0.48 eV (56%) in RPBE. Of 5 differences over 0.3 eV between those cases, r²SCAN+rVV10 had the right sign in 3, and was off by 0.45 eV (55%) on average. One reference was measured in supercritical CO₂, and one is our slope through two measured rates. No barrier of a metal precursor, or on a nitride, was checked. As a rough test of energies, one molecule's ligand exchanges in r²SCAN+rVV10 released this share of a whole cycle's measured heat, which includes the film's condensation: 72% for Al₂O₃. These checks, and any counts of repeated searches, are from calculations in our DFT code, another code. On our DFT code's structures for 81 cases, VASP's barriers and energies differed from that code's by a mean 0.016 eV in r²SCAN+rVV10 (1.4% of their mean size), by 0.009 eV or less in HSE06-D3(BJ) and RPBE (under 1%), and by 0.031 eV in rev-vdW-DF2 (3%). In the 38 quickest of 64 cases that were repeated whole, r²SCAN+rVV10's values differed by a median 0.013 eV (1%). But three of those searches ended with another path or site, and had values up to fourfold, or 1.5 eV, apart. RPBE has no dispersion term, so can put a state that dispersion binds, as it does a large adsorbed molecule, far too high. The methods' agreement is therefore also counted without it."}, {"for": ["α-cristobalite SiO₂(101) with 4.9 single silanols per nm²", "β-Si₃N₄(0001) with 6.0 NH₂ and 6.0 NH per nm²"], "about": "Plane-wave PAW DFT on slabs in VASP 6.6.1, with no zero-point terms. A learned potential proposed the structures, r²SCAN+rVV10 converged them, and any other method is a single point on those. This sort of step missed our check against measurements. Against 4 measured apparent activation energies, of silanes with silica's OH and of water with Al–CH₃, with zero-point terms added, r²SCAN+rVV10 was off by 0.27 eV on average (31% of their mean size), and too low in 2. On the same structures the error was 0.26 eV (30%) in HSE06-D3(BJ), 0.28 eV (33%) in rev-vdW-DF2, 0.48 eV (56%) in RPBE. Of 5 differences over 0.3 eV between those cases, r²SCAN+rVV10 had the right sign in 3, and was off by 0.45 eV (55%) on average. One reference was measured in supercritical CO₂, and one is our slope through two measured rates. No barrier of a metal precursor, or on a nitride, was checked. As a rough test of energies, one molecule's ligand exchanges in r²SCAN+rVV10 released this share of a whole cycle's measured heat, which includes the film's condensation: 72% for Al₂O₃. These checks, and any counts of repeated searches, are from calculations in our DFT code, another code. On our DFT code's structures for 81 cases, VASP's barriers and energies differed from that code's by a mean 0.016 eV in r²SCAN+rVV10 (1.4% of their mean size), by 0.009 eV or less in HSE06-D3(BJ) and RPBE (under 1%), and by 0.031 eV in rev-vdW-DF2 (3%). In the 38 quickest of 64 cases that were repeated whole, r²SCAN+rVV10's values differed by a median 0.013 eV (1%). But three of those searches ended with another path or site, and had values up to fourfold, or 1.5 eV, apart. RPBE has no dispersion term, so can put a state that dispersion binds, as it does a large adsorbed molecule, far too high. The methods' agreement is therefore also counted without it. A value “on a cluster” is a hybrid's on the slab, corrected to the named method on a cluster that is cut from it, and so isn't independent of that hybrid's."}], "members": [{"member": "Si(100)-(2×1), with one H on each dimer atom", "r²SCAN+rVV10": -0.7, "HSE06-D3(BJ)": -0.83, "rev-vdW-DF2": -0.69, "RPBE": 0.43, "ωB97M-V on a cluster": -0.78}, {"member": "amorphous InGaZnO₄ with 6.9 OH per nm²", "note": "It lies at whichever site of one amorphous patch its own search chose, so a difference from another member can be that of their sites.", "r²SCAN+rVV10": -1.57, "HSE06-D3(BJ)": -1.57, "rev-vdW-DF2": -1.27, "RPBE": 0.17}, {"member": "hydroxylated α-Al₂O₃(0001), with 15.3 bridging OH per nm²", "r²SCAN+rVV10": -1.43, "HSE06-D3(BJ)": -1.52, "rev-vdW-DF2": -1.21, "RPBE": 0.31}, {"member": "α-cristobalite SiO₂(101) with 4.9 single silanols per nm²", "r²SCAN+rVV10": -1.04, "HSE06-D3(BJ)": -1.05, "rev-vdW-DF2": -0.87, "RPBE": 0.35, "ωB97M-V on a cluster": -1.09}, {"member": "β-Si₃N₄(0001) with 6.0 NH₂ and 6.0 NH per nm²", "r²SCAN+rVV10": -1.26, "HSE06-D3(BJ)": -1.32, "rev-vdW-DF2": -1.06, "RPBE": 0.21, "ωB97M-V on a cluster": -1.32}], "agreement": {"margin": 0.03, "all methods but RPBE and ωB97M-V on a cluster": {"on_each_member's_sign": {"agree": 5, "disagree": 0}, "on_each_pair's_order": {"agree": 10, "disagree": 0}}, "all methods": {"on_each_member's_sign": {"agree": 0, "disagree": 5}, "on_each_pair's_order": {"agree": 9, "disagree": 1}}, "HSE06-D3(BJ) against r²SCAN+rVV10": {"on_each_member's_sign": {"agree": 5, "disagree": 0}, "on_each_pair's_order": {"agree": 10, "disagree": 0}, "mean_difference": -0.058, "mean_absolute_difference_as_percent_of_the_mean_size": 4.8, "mean_absolute_difference_in_changes_between_members_as_percent_of_their_mean_size": 16.0}, "rev-vdW-DF2 against r²SCAN+rVV10": {"on_each_member's_sign": {"agree": 5, "disagree": 0}, "on_each_pair's_order": {"agree": 10, "disagree": 0}, "mean_difference": 0.18, "mean_absolute_difference_as_percent_of_the_mean_size": 15.0, "mean_absolute_difference_in_changes_between_members_as_percent_of_their_mean_size": 29.6}, "RPBE against r²SCAN+rVV10": {"on_each_member's_sign": {"agree": 0, "disagree": 5}, "on_each_pair's_order": {"agree": 9, "disagree": 1}, "mean_difference": 1.49, "mean_absolute_difference_as_percent_of_the_mean_size": 124.5, "mean_absolute_difference_in_changes_between_members_as_percent_of_their_mean_size": 73.7}, "ωB97M-V on a cluster against r²SCAN+rVV10": {"on_each_member's_sign": {"agree": 3, "disagree": 0}, "on_each_pair's_order": {"agree": 3, "disagree": 0}, "mean_difference": -0.0633, "mean_absolute_difference_as_percent_of_the_mean_size": 6.3, "mean_absolute_difference_in_changes_between_members_as_percent_of_their_mean_size": 5.4}}}, {"quantity": "the reaction energy, in eV", "methods_and_checks": [{"for": ["Si(100)-(2×1), with one H on each dimer atom"], "about": "Plane-wave PAW DFT on slabs in VASP 6.6.1, with no zero-point terms. A learned potential proposed the structures, r²SCAN+rVV10 converged them, and any other method is a single point on those. This sort of step hasn't been checked against measurements. Where 17 of our saddles' energies from the gas were set against experiments, mostly for small molecules on silicon and metals, r²SCAN+rVV10 was off by 0.38 eV on average (70% of their mean size), and too low in 16. On the same structures the error was 0.30 eV (55%) in rev-vdW-DF2, 0.28 eV (51%) in RPBE. These checks, and any counts of repeated searches, are from calculations in our DFT code, another code. On our DFT code's structures for 81 cases, VASP's barriers and energies differed from that code's by a mean 0.016 eV in r²SCAN+rVV10 (1.4% of their mean size), by 0.009 eV or less in HSE06-D3(BJ) and RPBE (under 1%), and by 0.031 eV in rev-vdW-DF2 (3%). In the 38 quickest of 64 cases that were repeated whole, r²SCAN+rVV10's values differed by a median 0.013 eV (1%). But three of those searches ended with another path or site, and had values up to fourfold, or 1.5 eV, apart. RPBE has no dispersion term, so can put a state that dispersion binds, as it does a large adsorbed molecule, far too high. The methods' agreement is therefore also counted without it. A value “on a cluster” is a hybrid's on the slab, corrected to the named method on a cluster that is cut from it, and so isn't independent of that hybrid's."}, {"for": ["amorphous InGaZnO₄ with 6.9 OH per nm²", "hydroxylated α-Al₂O₃(0001), with 15.3 bridging OH per nm²"], "about": "Plane-wave PAW DFT on slabs in VASP 6.6.1, with no zero-point terms. A learned potential proposed the structures, r²SCAN+rVV10 converged them, and any other method is a single point on those. This sort of step missed our check against measurements. Against 4 measured apparent activation energies, of silanes with silica's OH and of water with Al–CH₃, with zero-point terms added, r²SCAN+rVV10 was off by 0.27 eV on average (31% of their mean size), and too low in 2. On the same structures the error was 0.26 eV (30%) in HSE06-D3(BJ), 0.28 eV (33%) in rev-vdW-DF2, 0.48 eV (56%) in RPBE. Of 5 differences over 0.3 eV between those cases, r²SCAN+rVV10 had the right sign in 3, and was off by 0.45 eV (55%) on average. One reference was measured in supercritical CO₂, and one is our slope through two measured rates. No barrier of a metal precursor, or on a nitride, was checked. As a rough test of energies, one molecule's ligand exchanges in r²SCAN+rVV10 released this share of a whole cycle's measured heat, which includes the film's condensation: 72% for Al₂O₃. These checks, and any counts of repeated searches, are from calculations in our DFT code, another code. On our DFT code's structures for 81 cases, VASP's barriers and energies differed from that code's by a mean 0.016 eV in r²SCAN+rVV10 (1.4% of their mean size), by 0.009 eV or less in HSE06-D3(BJ) and RPBE (under 1%), and by 0.031 eV in rev-vdW-DF2 (3%). In the 38 quickest of 64 cases that were repeated whole, r²SCAN+rVV10's values differed by a median 0.013 eV (1%). But three of those searches ended with another path or site, and had values up to fourfold, or 1.5 eV, apart. RPBE has no dispersion term, so can put a state that dispersion binds, as it does a large adsorbed molecule, far too high. The methods' agreement is therefore also counted without it."}, {"for": ["α-cristobalite SiO₂(101) with 4.9 single silanols per nm²", "β-Si₃N₄(0001) with 6.0 NH₂ and 6.0 NH per nm²"], "about": "Plane-wave PAW DFT on slabs in VASP 6.6.1, with no zero-point terms. A learned potential proposed the structures, r²SCAN+rVV10 converged them, and any other method is a single point on those. This sort of step missed our check against measurements. Against 4 measured apparent activation energies, of silanes with silica's OH and of water with Al–CH₃, with zero-point terms added, r²SCAN+rVV10 was off by 0.27 eV on average (31% of their mean size), and too low in 2. On the same structures the error was 0.26 eV (30%) in HSE06-D3(BJ), 0.28 eV (33%) in rev-vdW-DF2, 0.48 eV (56%) in RPBE. Of 5 differences over 0.3 eV between those cases, r²SCAN+rVV10 had the right sign in 3, and was off by 0.45 eV (55%) on average. One reference was measured in supercritical CO₂, and one is our slope through two measured rates. No barrier of a metal precursor, or on a nitride, was checked. As a rough test of energies, one molecule's ligand exchanges in r²SCAN+rVV10 released this share of a whole cycle's measured heat, which includes the film's condensation: 72% for Al₂O₃. These checks, and any counts of repeated searches, are from calculations in our DFT code, another code. On our DFT code's structures for 81 cases, VASP's barriers and energies differed from that code's by a mean 0.016 eV in r²SCAN+rVV10 (1.4% of their mean size), by 0.009 eV or less in HSE06-D3(BJ) and RPBE (under 1%), and by 0.031 eV in rev-vdW-DF2 (3%). In the 38 quickest of 64 cases that were repeated whole, r²SCAN+rVV10's values differed by a median 0.013 eV (1%). But three of those searches ended with another path or site, and had values up to fourfold, or 1.5 eV, apart. RPBE has no dispersion term, so can put a state that dispersion binds, as it does a large adsorbed molecule, far too high. The methods' agreement is therefore also counted without it. A value “on a cluster” is a hybrid's on the slab, corrected to the named method on a cluster that is cut from it, and so isn't independent of that hybrid's."}], "members": [{"member": "Si(100)-(2×1), with one H on each dimer atom", "note": "In RPBE another of its products lies lower.", "r²SCAN+rVV10": -1.45, "HSE06-D3(BJ)": -1.64, "rev-vdW-DF2": -1.45, "RPBE": -0.77}, {"member": "amorphous InGaZnO₄ with 6.9 OH per nm²", "note": "It lies at whichever site of one amorphous patch its own search chose, so a difference from another member can be that of their sites.", "r²SCAN+rVV10": -2.51, "HSE06-D3(BJ)": -2.44, "rev-vdW-DF2": -2.3, "RPBE": -1.39}, {"member": "hydroxylated α-Al₂O₃(0001), with 15.3 bridging OH per nm²", "r²SCAN+rVV10": -1.84, "HSE06-D3(BJ)": -1.89, "rev-vdW-DF2": -1.65, "RPBE": -0.67}, {"member": "α-cristobalite SiO₂(101) with 4.9 single silanols per nm²", "r²SCAN+rVV10": -2.12, "HSE06-D3(BJ)": -2.02, "rev-vdW-DF2": -1.98, "RPBE": -1.16, "ωB97M-V on a cluster": -2.1}, {"member": "β-Si₃N₄(0001) with 6.0 NH₂ and 6.0 NH per nm²", "note": "In RPBE another of its products lies lower.", "r²SCAN+rVV10": -1.47, "HSE06-D3(BJ)": -1.49, "rev-vdW-DF2": -1.2, "RPBE": 0.0}], "agreement": {"margin": 0.03, "all methods but RPBE and ωB97M-V on a cluster": {"on_each_member's_sign": {"agree": 5, "disagree": 0}, "on_each_pair's_order": {"agree": 9, "disagree": 0, "too_close_to_tell": 1}}, "all methods": {"on_each_member's_sign": {"agree": 4, "disagree": 0, "too_close_to_tell": 1}, "on_each_pair's_order": {"agree": 8, "disagree": 1, "too_close_to_tell": 1}}, "HSE06-D3(BJ) against r²SCAN+rVV10": {"on_each_member's_sign": {"agree": 5, "disagree": 0}, "on_each_pair's_order": {"agree": 9, "disagree": 0, "too_close_to_tell": 1}, "mean_difference": -0.018, "mean_absolute_difference_as_percent_of_the_mean_size": 4.6, "mean_absolute_difference_in_changes_between_members_as_percent_of_their_mean_size": 25.3}, "rev-vdW-DF2 against r²SCAN+rVV10": {"on_each_member's_sign": {"agree": 5, "disagree": 0}, "on_each_pair's_order": {"agree": 9, "disagree": 0, "too_close_to_tell": 1}, "mean_difference": 0.162, "mean_absolute_difference_as_percent_of_the_mean_size": 8.6, "mean_absolute_difference_in_changes_between_members_as_percent_of_their_mean_size": 22.0}, "RPBE against r²SCAN+rVV10": {"on_each_member's_sign": {"agree": 4, "disagree": 0, "too_close_to_tell": 1}, "on_each_pair's_order": {"agree": 8, "disagree": 1, "too_close_to_tell": 1}, "mean_difference": 1.08, "mean_absolute_difference_as_percent_of_the_mean_size": 57.5, "mean_absolute_difference_in_changes_between_members_as_percent_of_their_mean_size": 64.6}}}]}